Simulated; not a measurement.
{"material": "amorphous In₅₂Zn₄₈ oxide", "nominal_atomic_percent": {"In": 23.01, "O": 55.75, "Zn": 21.24}, "how_its_cells_were_made": "The learned potential PET-MAD-S 1.6 cooled 6 melts of about 100 atoms (starting temperature 2900 to 3500 K) at 63 to 78 K/ps, with its pressure corrected to DFT's, to 45% of their starting temperature, and then to 300 K in a few ps. VASP, in r²SCAN+rVV10 without spin, then relaxed each glass's atoms and volume at 0 K. Springs kept the hot anions from pairing. So fast a quench leaves more disorder than a real glass has, and the composition may really crystallise or unmix.", "cell": "Number 4 of 6. One cell's values scatter about the glass's.", "atoms_in_the_cell": {"In": 22, "O": 54, "Zn": 21}, "structure": {"method": "A learned potential's quench, last relaxed in r²SCAN+rVV10 by our DFT code.", "cubic_cell_side_angstrom": 10.805, "positions_angstrom": {"In": [[7.11, 9.02, 10.3], [1.97, 0.45, 10.34], [10.12, 0.06, 7.93], [3.81, 1.96, 1.74], [9.47, 5.54, 0.58], [3.36, 2.32, 5.15], [5.5, 10.22, 6.28], [3.11, 10.27, 3.73], [0.24, 7.46, 2.95], [0.72, 3.05, 7.54], [8.22, 2.81, 9.34], [4.96, 0.54, 9.23], [1.74, 6.36, 9.93], [9.99, 8.52, 10.24], [0.08, 10.57, 4.44], [3.04, 5.29, 7.2], [5.92, 7.21, 3.57], [4.81, 9.29, 1.39], [6.46, 2.08, 3.93], [6.13, 5.34, 6.38], [2.84, 7.54, 4.85], [2.44, 10.58, 7.11]], "O": [[5.87, 2.56, 1.88], [8.74, 9.66, 0.75], [2.98, 3.39, 3.09], [8.66, 1.96, 0.38], [5.1, 5.65, 2.4], [5.1, 7.91, 10.64], [1.94, 0.71, 5.07], [9.52, 8.86, 3.83], [1.68, 2.12, 0.75], [5.85, 9.57, 8.31], [8.28, 3.04, 4.25], [7.42, 0.36, 3.09], [7.08, 8.99, 5.56], [10.28, 4.18, 6.33], [3.64, 9.31, 5.83], [10.67, 0.77, 2.57], [0.14, 7.15, 0.89], [5.95, 4.89, 10.5], [1.86, 6.13, 3.55], [3.31, 6.78, 8.64], [8.67, 9.48, 8.67], [9.57, 0.62, 5.78], [4.22, 1.07, 7.0], [1.35, 1.22, 8.25], [4.15, 8.42, 3.27], [0.11, 4.32, 1.56], [8.24, 7.23, 10.39], [0.58, 9.59, 6.81], [2.84, 5.26, 0.48], [7.22, 6.14, 4.74], [6.39, 6.85, 7.89], [5.23, 3.47, 5.04], [0.28, 7.32, 8.99], [9.58, 2.08, 8.0], [8.92, 4.78, 9.47], [6.61, 8.43, 2.08], [1.58, 6.59, 6.26], [9.99, 6.08, 4.11], [6.34, 2.08, 8.87], [7.57, 3.95, 7.14], [3.94, 2.2, 10.32], [6.72, 1.09, 5.85], [2.13, 3.74, 6.03], [1.65, 4.42, 8.84], [4.76, 4.18, 7.65], [4.44, 1.05, 3.75], [0.1, 10.45, 10.12], [4.35, 6.11, 5.35], [1.44, 8.97, 3.84], [8.03, 5.27, 1.96], [5.98, 10.68, 0.22], [3.22, 10.14, 9.15], [3.21, 10.67, 1.51], [9.2, 7.1, 6.86]], "Zn": [[2.34, 3.48, 10.36], [8.87, 2.64, 6.04], [0.08, 2.52, 1.98], [8.57, 4.81, 3.74], [5.9, 2.54, 6.95], [9.84, 0.44, 0.82], [7.15, 1.14, 1.25], [8.75, 7.42, 5.0], [6.45, 4.37, 1.54], [7.69, 8.31, 7.4], [4.2, 4.75, 3.85], [0.67, 5.21, 5.12], [0.25, 7.72, 7.12], [8.16, 9.41, 2.57], [4.73, 7.98, 8.66], [1.89, 4.79, 2.17], [9.11, 5.26, 7.46], [4.63, 6.14, 0.52], [7.17, 5.94, 9.43], [5.07, 3.57, 9.45], [8.02, 10.63, 4.96]]}}, "density": {"method": "The volume that VASP's r²SCAN+rVV10 gave after the learned potential's quench.", "known_error": "It was 4% from the measured density (root mean square) in 45 oxide glasses and dense films.", "g_per_cm3": 6.27}, "thermal_conductivity": {"method": "Calculated by the harmonic theory of Allen and Feldman, in r²SCAN+rVV10 without spin, by our plane-wave PAW DFT code. That relaxed the cell's atoms again at its volume, to 0.003 eV/Å, and found its force constants by perturbation theory, at 500 eV and Γ. They were interpolated to 4×4×4 wavevectors, with the long-ranged forces of the Born charges. A mode's diffusivity sums its couplings to the others by the heat flux, and we gave that sum's delta function a Gaussian's standard deviation of 0.94 meV, which is four spacings of the lower half of the modes. The modes have Bose–Einstein statistics, and the structure is frozen at every temperature. Anharmonicity, the long free paths of sound waves, any electrons' heat and a film's interfaces are left out.", "known_error": "It usually reads low, and it failed its check on films. For about 55 bulk oxide glasses at room temperature, it gave a median 0.8 of the measured value, and 0.65 to 1.1 for eight in ten. About a quarter of those were measured as diffusivities, which we multiplied by our own heat capacities. For 19 oxide and nitride films the median was 0.8 too, but that range was 0.5 to 1.6, and it predicted the changes between one laboratory's films no better than assuming none. In–Zn and In–Ga–Zn oxides read 0.45 to 0.75, and no oxide of Hf or Zr could be checked. Other temperatures are nearly unchecked, and the cold values can be much lower still, as Si₃N₄'s was at 100 K.", "cautions": ["Some of these results are doubtful; see the notes after them."], "at_300_k_w_per_m_k": 0.769, "along_x_y_and_z_at_300_k_w_per_m_k": [0.763, 0.82, 0.724], "by_temperature_w_per_m_k": {"100 K": 0.455, "150 K": 0.585, "200 K": 0.671, "250 K": 0.73, "300 K": 0.769, "400 K": 0.816, "500 K": 0.841, "600 K": 0.855}, "notes_on_the_results": {"cautions": ["In this cell, the Bragg reflections are near or over our limit for a glass, so there may be some crystalline order."]}}, "dielectric_response": {"method": "Perturbation theory in r²SCAN+rVV10 by our DFT code, on a shifted 2×2×2 mesh, with the ions' part from the harmonic modes at Γ. One soft mode can dominate that part in a cell.", "known_error": "These weren't themselves checked against measurements. In 356 oxide cells both constants were a median 2% above those of a method in VASP, whose static constant erred by about 25% against measured oxides. That one was 1.6 to 1.8 times too high for five of nine films with much La or Zr, and only 0.4 to 0.6 of the four highest measured constants, those of Nb₂O₅, SrTa₂O₆, LaLuO₃ and a bismuth borate.", "electronic_dielectric_constant": 4.46, "static_dielectric_constant": 14.6, "mean_born_charges_e": {"In": 3.2, "O": -2.13, "Zn": 2.12}}, "run_times": ["r²SCAN+rVV10 relaxation, perturbation theory with a field and Allen–Feldman sums in our DFT code (97 atoms): 745 s on 16 vCPUs (AMD EPYC)."]}